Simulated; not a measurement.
{"formula": "Pm3TmS6", "space_group": "R-3", "property": "effective masses", "method": {"name": "r²SCAN+rVV10 without spin–orbit coupling or phonons, as the bare bands' conductivity masses, averaged over each edge's carriers at 300 K", "program": "Our DFT code and BoltzTraP2 26.3.1", "known_error": "We have no test with 4f electrons in the core, and in our tests against HSE06 with spin–orbit coupling, r²SCAN's mean masses were 8% off for the electrons of 12 semiconductors and 13% off for the holes of nine, which were mostly too light."}, "notes": ["A carrier's mass is the harmonic mean over directions.", "The distance to the next band is the least at one k-point, among the states within 0.1 eV of the edge.", "Real 4f levels, which are left out, can lie within the gap, and then take the place of a band edge.", "Spin–orbit coupling splits a degenerate valence top, and can make the holes' density-of-states mass lighter.", "Coordinates of k are in the reciprocal axes of the conventional cell.", "The remaining notes are on the crystal's structure and ground state.", "Pm and Tm are calculated as trivalent, with their 4f electrons held in the core, so those moments and levels are left out. Their PAW files are pslibrary's, regenerated with an added f projector that was set by agreement with VASP.", "Tm's empty 4f level may really lie below the conduction band, and narrow the gap.", "The gap in r²SCAN+rVV10 is usually too narrow, unless a real 4f level lies inside it."], "structure": {"cell": {"a": 11.634, "c": 13.691}, "sites": [["Pm", "18f", 0.0492, 0.2705, 0.2015], ["Tm", "3a", 0, 0, 0], ["Tm", "3b", 0, 0, 0.5], ["S", "18f", 0.0212, 0.2074, 0.3988], ["S", "18f", 0.0313, 0.1916, 0.8801]], "relaxed_in": "r²SCAN+rVV10", "starting_structure": "a calculated one from the Alexandria database"}, "values": {"electron_mass_mₑ": 1.7, "electron_masses_by_direction_mₑ": {"in the ab plane": 2.2, "along c": 1.2}, "electron_density_of_states_mass_mₑ": 4.8, "effective_density_of_conduction_states_at_300_K_per_cm3": 2.6e+20, "conduction_bottom_at": "near k = (0.46, −0.3, 0.06)", "distance_to_the_next_conduction_band_eV": 0.0, "hole_mass_mₑ": 1.5, "hole_masses_by_direction_mₑ": {"in the ab plane": 1.2, "along c": 2.6}, "hole_density_of_states_mass_mₑ": 2.4, "effective_density_of_valence_states_at_300_K_per_cm3": 9.1e+19, "valence_top_at": "Γ", "distance_to_the_next_valence_band_eV": 0.0}, "ground_state": {"method": "r²SCAN+rVV10", "program": "our DFT code", "energy_above_hull_meV_per_atom": 55, "magnetic_order_without_4f_moments": "none"}, "notes_on_the_results": {"notes": ["Two bands meet at the valence top, to within 5 meV."]}, "run_times": {"this_property": ["Our DFT code, r²SCAN+rVV10 single point with band energies, 6 runs (20 atoms, 3×3×3 k-mesh): from 10 s (bands at 20 k-points) to 87 s (bands at 320 k-points) on 16 vCPUs (Intel Xeon), summing to 4.3 min.", "Our DFT code, r²SCAN+rVV10 single point with band energies (20 atoms, 3×3×3 k-mesh, bands at 1 k-point): 18 s on 4 vCPUs (Intel Xeon).", "BoltzTraP2, band interpolation and Boltzmann transport (20 atoms, 9 bands, 511 irreducible k-points): 9 s on 4 vCPUs (Intel Xeon).", "Together these used 70 vCPU-minutes."]}}